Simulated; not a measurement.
{"formula": "La2PtSn3", "space_group": "Pmm2", "property": "optical response and colour of a metal", "method": {"name": "r²SCAN", "program": "dft", "known_error": "In our tests on 21 metals, its reflectance near 633 nm missed the measured one by 4 percentage points in the median, but by 19 to 28 in copper, TiN and AuAl₂, and in an earlier test by 38 in VN."}, "notes": ["The spectrum is that of independent particles, without local fields or spin–orbit coupling. The free electrons' damping isn't calculated, but taken as 0.1 eV. The transitions between bands are smeared by 0.1 eV, and their lifetimes, which would smooth peaks and dips, are left out.", "A reflectance is a flat surface's at normal incidence, and the colour is that of its mirror reflection in daylight. They and ε are means over polarisations. The film is free-standing and has that mean ε, and the sunlight is AM1.5G. The sphere is far smaller than the wavelength, and a value for a range is a mean over photon energy.", "r²SCAN misplaces the f levels of La, so the transitions from or to them are unreliable.", "The lowest plasmon is taken as the first energy at which ε₁ rises through zero with an ε₂ under 2, or under 5 if that zero is sharp. The strongest peak of energy loss can lie far higher. Over 8 eV ε₁ often grazes zero, so the plasmon can be many eV wide, and another zero could have counted. Its energy hasn't been tested against measurement."], "values": {"unscreened_plasma_energy_of_free_electrons_eV": 2.65, "least_unscreened_plasma_energy_over_polarisations_eV": 2.23, "polarisation_of_plasmon_and_onset": "along b", "lowest_plasmon_eV": 12.41, "interband_onset_eV": null, "reflectance_percent": {"450 nm": 50, "550 nm": 48, "633 nm": 51, "650 nm": 51}, "permittivity_at_633_nm": {"ε1": 1.2, "ε2": 20}, "interband_ε2": {"0.5 eV": 44, "0.75 eV": 36, "1 eV": 30, "1.25 eV": 31, "1.5 eV": 24, "2 eV": 19, "3 eV": 13, "5 eV": 8.7}, "colour_CIELAB": {"L*": 75, "a*": 3, "b*": 0, "C*": 3}, "sunlight_absorbed_by_an_opaque_piece_percent": 47, "daylight_through_a_10_nm_film_percent": 27, "width_of_hyperbolic_range_eV": 0.0, "absorption_of_a_small_sphere_in_water_um2_per_um3": {"400 to 700 nm": 15, "700 to 1350 nm": 5.3}, "mean_interband_ε2_from_800_to_2500_nm": 32}, "structure": {"cell": {"a": 4.399, "b": 4.804, "c": 7.933}, "sites": [["La", "1a", 0, 0, 0], ["La", "1b", 0, 0.5, 0.4786], ["Pt", "1c", 0.5, 0, 0.2967], ["Sn", "1c", 0.5, 0, 0.6271], ["Sn", "1d", 0.5, 0.5, 0.1662], ["Sn", "1d", 0.5, 0.5, 0.8123]], "relaxed_in": "r²SCAN", "starting_structure": "a calculated one from the Alexandria database"}, "ground_state": {"method": "r²SCAN", "program": "dft", "energy_above_hull_meV_per_atom": 63, "magnetic_order": "none"}, "notes_on_the_results": {"notes": ["The free electrons' plasma energy is 2.65 eV (2.7 along a, 3.0 along b and 2.2 along c). The plasmon is given for light polarised along b, where the crystal conducts best. That polarisation's ε₁ first rises through zero at 0.45 eV, but with an ε₂ of 66 that is too damped to count as a plasmon. The lowest zero that is sharp, or has little loss, is the plasmon at 12.41 eV.", "Up to 8 eV, the mean ε₂ of the transitions between bands has a local peak of 44 at 0.5 eV. For light polarised along b, the ε₂ of the transitions between bands is already over 1 at 0.3 eV, the lowest energy that is looked at, so no onset is given. A clear window, in which it stays under 1 just above the plasmon, is looked for only where the plasmon lies under 5 eV.", "At 633 nm, by axis, ε is 2.9 + 12i along a, 1.2 + 23i along b and −0.42 + 24i along c. Depending on the polarisation, it reflects 42% along a, 55% along b and 57% along c, a contrast of 15 points.", "The absorption of a small sphere of it in water has no strong, clear peak between 0.5 and 5 eV, but rises to 59 μm² per μm³ by 5 eV. The sphere's plasmon needs ε₁ near −3.5 and a small ε₂.", "From 2.64 eV to 4.96 eV, ε₁ is negative for one polarisation and positive for another, and that is the widest of several such stretches. But to count as hyperbolic it has to be larger in size than ε₂ in both, and no such range is 0.05 eV wide. Within that stretch it comes nearest at 4.32 eV, where ε is 2.0 + 8.2i along a, −2.9 + 12i along b and −1.6 + 11i along c."]}, "run_times": {"this_property": ["r²SCAN single point with independent-particle optics (6 atoms, 336 k-points, 168-point k-mesh for the optics, 118 bands, k·p interpolation between the k-points): 2.0 min on 4 vCPUs (Intel Xeon)."]}}